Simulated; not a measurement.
{"material": "amorphous Ga₂O₃", "defect": "Pt in place of Ga", "method": "These results are calculated by density functional theory, in the hybrid HSE06 unless a key names another functional. The film is modelled by 6 periodic cells, with no surface, which were chosen from 8 for a low energy and a wide gap. First the learned potential PET-MAD-S 1.6 quenched them from the melt at about 50 K/ps, with springs to keep hot anions from pairing. r²SCAN then aged each by keeping whichever of over 100 local disturbances lowered it, and r²SCAN+rVV10 relaxed it to zero stress. Plain r²SCAN then relaxed its atoms once more. Each site is a random Ga atom of a cell. The film only relaxes about the defect, and isn't melted or annealed with it, so an impurity that was there during growth may be bonded otherwise. Our plane-wave PAW DFT code relaxed each charge at fixed volume and spin, first in r²SCAN (500 eV) from distorted starts and from the neighbouring charges' structures, and then in HSE06 (450 eV) from the best of those, at the k-point (¼, ¼, ¼), with Γ too for the band edges. Spin–orbit coupling and zero-point motion are left out. Charged cells have Kumagai and Oba's correction, and vertical levels that of Gake et al., both in our own code, with the film's dielectric constants from perturbation theory in r²SCAN, at Γ in one to three of its cells.", "known_error": "In our tests, mostly on vacancies, H and main-group guests in oxides and nitrides, a site's thermodynamic level in HSE06 moved by 0.05 eV in VASP at the same structures (root mean square), by 0.2 in a cell four times as large, and by 0.2 with 60% more starts, which moved a mean of six sites by 0.1. Most hardly moved, and a few by 1 eV or more. Those starts moved HSE06's vertical levels by 0.4 eV, and formation energies in both HSE06 and r²SCAN by 0.2, apart from two sites in Si₃N₄. Where we compared them, HSE06's gaps of such cells lay from about 1.5 eV under measured ones (SiO₂ and AlN) to about 1 over (Nb₂O₅), so whether a level near an edge is in a real film's gap isn't settled.", "check_against_measurements": "In HSE06, eleven vertical levels in amorphous oxides were 0.9 eV from measured absorption, photoemission and detrapping energies (root mean square), which misses our bar of 0.6, though an absorption also has the attraction that these leave out. The error in a change was 1.2 eV, against 2.1 for predicting none. HSE06's thermodynamic levels in two silicate glasses failed against redox potentials in melts: under 80% of pairs were in order, and changes were worse than predicting none. A melt compensates each charge and these cells don't, and the errors follow the defect's charge, by about 1 eV for each unit.", "definitions": "A level is the Fermi level at which two relaxed charges are equal in energy, whatever barrier lies between them. A vertical level keeps the atoms of its first charge, and has no attraction between electron and hole. Each method's edges are its own highest filled and lowest empty levels of the same cell with nothing added. They can be tail states, and they and the film's own traps can lie on the miscoordinated atoms that a fast quench leaves. U is the level at which a charge gains an electron less that at which it loses one. It is given only at sites where every carrier is on or beside the defect, and the spin on the Pt changes in both steps with no bond between anions made or broken, so its mean needn't be the difference of the mean levels. A carrier counts as spread if under about half of it lies in a sphere of 15 atoms' volume. So small a cell can't hold a shallow, hydrogen-like state. A state with no unpaired electron is spin-restricted. Each method has its own state of each charge, which is the lowest that it found, except that one with a spread carrier has to be 0.7 eV lower to count, and one with a carrier trapped elsewhere 0.5 eV. Charges that weren't tried can be lower, as the film itself can trap further carriers. A bond is any contact within 0.45 Å of the covalent radii's sum that no third atom bridges at over 80°. Formation energies have the Fermi level at the method's own valence edge, and exchange atoms with fcc Pt and α-Ga. They leave out what the glass itself gained, where undoing the defect shows a gain. If the Pt held all the change, its formal valence would be the charge plus 3. An atom's spin or share is that in its Voronoi cell.", "charges_tried": ["+1", "0", "−1", "−2", "−3"], "site": "6 of 6", "place_angstrom": [10.01, 5.32, 2.82], "bonds_of_the_Ga_that_was_there_in_r2scan": "O at 1.82, O at 1.85, O at 1.86, O at 1.88 Å", "the_host_cells_atoms_by_number_of_bonds_in_r2scan": {"Ga": {"4": 22, "5": 18, "6": 2}, "O": {"2": 3, "3": 56, "4": 4}}, "structure_before_relaxing_made_from_the_r2scan_host": {"lattice_angstrom": [[10.767, -0.296, 0.068], [-0.297, 10.896, -0.041], [0.068, -0.041, 10.843]], "positions_angstrom": {"Ga1": [1.14, 9.29, 4.59], "Ga2": [8.13, 7.17, 9.25], "Ga3": [4.79, 4.86, 0.23], "Ga4": [2.76, 0.01, 2.78], "Ga5": [1.93, 0.48, 8.75], "Ga6": [10.46, 2.01, 8.88], "Ga7": [9.62, 10.47, 2.36], "Ga8": [2.63, 6.65, 9.75], "Ga9": [4.43, 1.13, 6.6], "Ga10": [5.37, 4.27, 3.19], "Ga11": [-0.05, 8.77, 7.74], "Ga12": [5.37, 4.88, 6.39], "Ga13": [1.69, 6.55, 6.71], "Ga14": [8.33, 4.07, 7.97], "Ga15": [5.57, 1.28, 2.25], "Ga16": [6.08, 7.31, 3.98], "Ga17": [6.95, 11.04, 4.67], "Ga18": [4.02, 10.32, 0.0], "Ga19": [9.45, 6.31, 5.85], "Ga20": [8.25, 4.19, 0.0], "Ga21": [6.28, 8.05, 6.69], "Ga22": [5.65, 3.15, 8.64], "Ga23": [2.65, 7.14, 3.75], "Ga24": [8.39, 2.48, 2.87], "Ga25": [3.41, 2.12, 11.18], "Ga26": [9.33, 2.96, 5.45], "Ga27": [4.48, 9.49, 4.92], "Ga28": [5.53, 7.92, 10.11], "Ga29": [7.33, 6.42, 1.52], "Ga30": [8.85, 9.33, 5.57], "Ga31": [0.51, 1.8, 3.92], "Ga32": [7.67, 0.89, 7.79], "Ga33": [1.18, 8.7, 1.13], "Ga34": [2.63, 3.78, 7.97], "Ga35": [0.85, 4.3, 10.81], "Ga36": [6.8, 9.46, 1.71], "Ga37": [7.45, 1.35, 10.71], "Ga38": [3.2, 9.1, 7.88], "Ga39": [9.34, 10.01, 10.29], "Ga40": [2.76, 3.79, 5.13], "Ga41": [2.18, 4.18, 2.38], "O42": [0.66, 10.89, 3.37], "O43": [6.39, 8.95, 4.95], "O44": [4.17, 9.08, 9.45], "O45": [4.62, 4.16, 4.86], "O46": [1.85, 3.05, 0.83], "O47": [8.11, 0.2, 9.44], "O48": [8.92, 5.49, 1.32], "O49": [6.5, -0.11, 2.95], "O50": [2.04, 2.83, 3.69], "O51": [9.03, 2.27, 7.66], "O52": [2.38, 5.37, 3.85], "O53": [0.07, 2.28, 5.57], "O54": [6.5, 7.65, 8.47], "O55": [3.31, 2.58, 6.48], "O56": [-0.04, 7.01, 7.15], "O57": [5.67, 0.92, 0.41], "O58": [4.03, 4.42, 1.88], "O59": [1.33, 8.23, 2.96], "O60": [5.92, 6.48, 5.75], "O61": [3.74, 1.43, 2.11], "O62": [6.7, 3.9, 7.17], "O63": [8.67, 10.06, 3.92], "O64": [8.17, 10.5, 0.97], "O65": [7.73, 10.59, 6.42], "O66": [5.39, 0.42, 5.21], "O67": [0.04, 0.58, 9.38], "O68": [8.01, 1.86, 4.66], "O69": [8.22, 2.55, 1.02], "O70": [10.43, 9.47, 0.98], "O71": [10.1, 3.4, 10.07], "O72": [6.35, 2.79, 2.83], "O73": [1.39, 9.46, 8.58], "O74": [2.65, 9.86, 1.26], "O75": [4.5, 3.23, 10.19], "O76": [6.45, 5.7, 3.11], "O77": [9.35, 8.56, 9.07], "O78": [8.32, 7.74, 6.36], "O79": [4.35, 6.46, 10.46], "O80": [1.32, 7.36, -0.02], "O81": [1.92, 4.76, 6.51], "O82": [9.19, 4.58, 6.39], "O83": [7.26, 7.95, 2.61], "O84": [0.71, 5.12, 1.68], "O85": [3.22, 0.03, 7.41], "O86": [4.56, 8.86, 6.66], "O87": [2.82, 10.2, 4.4], "O88": [4.4, 4.49, 7.96], "O89": [2.01, 4.9, 9.48], "O90": [1.53, 2.37, 8.52], "O91": [10.02, 1.42, 2.63], "O92": [5.3, 9.14, 0.75], "O93": [4.32, 7.93, 3.7], "O94": [5.84, 1.42, 7.87], "O95": [7.25, 7.6, 0.01], "O96": [9.37, 3.82, 3.69], "O97": [3.19, 0.66, 10.14], "O98": [7.31, 2.98, 9.57], "O99": [10.65, 9.31, 6.05], "O100": [2.78, 7.21, 8.01], "O101": [6.56, 5.01, 0.49], "O102": [8.53, 5.39, 9.23], "O103": [2.04, 7.79, 5.41], "O104": [9.96, 6.56, 4.15], "Pt105": [10.01, 5.32, 2.82]}}, "gap_in_hse06_ev": 3.7, "gap_in_r2scan_ev": 2.48, "levels": [{"charges": "+1/0", "above_valence_edge_in_hse06_ev": 2.27, "below_conduction_edge_in_hse06_ev": 1.42, "above_valence_edge_in_r2scan_ev": 1.45}, {"charges": "0/−1", "above_valence_edge_in_hse06_ev": 2.7, "below_conduction_edge_in_hse06_ev": 0.99, "above_valence_edge_in_r2scan_ev": 1.91}, {"charges": "−1/−2", "above_valence_edge_in_hse06_ev": 4.24, "below_conduction_edge_in_hse06_ev": -0.54, "above_valence_edge_in_r2scan_ev": 3.25, "notes_on_hse06": ["Here it lies above the conduction edge, so charge −2 is at best metastable."]}, {"charges": "−2/−3", "above_valence_edge_in_hse06_ev": 4.26, "below_conduction_edge_in_hse06_ev": -0.56, "above_valence_edge_in_r2scan_ev": 3.41, "notes_on_hse06": ["Here it lies above the conduction edge, so charge −3 is at best metastable."]}], "vertical_levels": [{"from_charge": "0", "to_charge": "+1", "above_valence_edge_in_hse06_ev": 0.6, "below_conduction_edge_in_hse06_ev": 3.09}, {"from_charge": "0", "to_charge": "−1", "above_valence_edge_in_hse06_ev": 4.23, "below_conduction_edge_in_hse06_ev": -0.53, "notes_on_hse06": ["Here it lies within the conduction band."]}, {"from_charge": "−1", "to_charge": "0", "above_valence_edge_in_hse06_ev": 1.34, "below_conduction_edge_in_hse06_ev": 2.36}, {"from_charge": "−2", "to_charge": "−1", "above_valence_edge_in_hse06_ev": 2.27, "below_conduction_edge_in_hse06_ev": 1.42}, {"from_charge": "−3", "to_charge": "−2", "above_valence_edge_in_hse06_ev": 2.71, "below_conduction_edge_in_hse06_ev": 0.98}], "u_by_charge_in_hse06_ev": {"0": 0.43, "−1": 1.53, "−2": 0.02}, "states_in_hse06": [{"charge": "+1", "unpaired_electrons": 0, "carriers": "on or beside the defect", "lowest_of_the_charges_tried_at_fermi_levels": "below 2.27 eV", "formation_energy_in_r2scan_ev": 4.13, "correction_included_in_hse06_ev": 0.28, "bonds_of_the_added_Pt": "O at 1.98, O at 1.98, O at 2.03, O at 2.04, O at 2.07, O at 2.10 Å", "other_minima": [{"uncorrected_energy_over_this_in_hse06_ev": 0.37, "unpaired_electrons": 0}, {"uncorrected_energy_over_this_in_hse06_ev": 0.74, "unpaired_electrons": 2}], "unpaired_electrons_tried_in_either_method": [0, 2, 4], "starts": {"HSE06": 3, "r²SCAN": 15}, "largest_force_ev_per_angstrom": 0.011, "relaxed_positions_of_atoms_that_moved_over_0.15_angstrom": {"Ga1": [1.18, 9.61, 5.03], "Ga3": [4.94, 4.86, 0.29], "Ga4": [2.7, -0.13, 2.78], "Ga8": [2.67, 6.61, 9.6], "Ga11": [-0.08, 8.73, 7.91], "Ga18": [3.67, 9.98, 0.05], "Ga20": [8.45, 4.33, 0.04], "Ga23": [2.47, 7.14, 3.61], "Ga24": [8.57, 2.6, 2.82], "Ga25": [3.81, 1.95, 11.1], "Ga26": [9.49, 3.07, 5.42], "Ga29": [7.46, 6.42, 1.7], "Ga33": [0.93, 8.47, 0.9], "Ga35": [1.06, 3.99, 10.59], "Ga37": [7.41, 1.59, 10.69], "Ga40": [2.62, 3.65, 5.11], "Ga41": [2.3, 3.98, 2.2], "O42": [0.66, 10.78, 3.52], "O44": [3.94, 8.77, 9.52], "O45": [4.38, 4.36, 4.79], "O46": [2.15, 2.86, 0.66], "O47": [8.11, 0.36, 9.49], "O48": [9.13, 5.62, 1.49], "O50": [2.14, 2.74, 3.58], "O52": [1.75, 5.4, 3.71], "O53": [0.27, 2.42, 5.49], "O57": [5.68, 1.25, 0.48], "O59": [1.01, 7.46, 2.45], "O61": [3.77, 1.15, 2.09], "O68": [8.21, 1.95, 4.58], "O69": [8.3, 2.69, 1.02], "O74": [2.44, 9.54, 1.37], "O75": [4.61, 3.32, 10.14], "O80": [1.17, 7.39, -0.48], "O83": [7.12, 7.98, 2.63], "O84": [0.89, 4.85, 1.39], "O89": [2.07, 4.85, 9.34], "O92": [5.27, 9.29, 0.63], "O93": [4.17, 7.84, 3.72], "O96": [9.69, 3.88, 3.6], "O97": [3.25, 0.5, 10.13], "O98": [7.36, 3.12, 9.51], "O99": [10.58, 9.46, 6.3], "O100": [2.77, 7.17, 7.82], "O101": [6.71, 5.03, 0.61], "O103": [1.77, 7.84, 5.22], "O104": [9.73, 6.66, 4.18], "Pt105": [10.66, 5.5, 2.87]}}, {"charge": "0", "unpaired_electrons": 1, "carriers": "on or beside the defect", "lowest_of_the_charges_tried_at_fermi_levels": "above 2.27 eV and below 2.70 eV", "formation_energy_in_r2scan_ev": 5.58, "bonds_of_the_added_Pt": "O at 1.96, O at 2.01, O at 2.08, O at 2.10, O at 2.25 Å", "atoms_with_most_spin": [{"atom": "Pt105", "spin": 0.66}, {"atom": "O48", "spin": 0.19, "from_the_added_atom_angstrom": 2.2, "bonds": "Ga at 1.84, Ga at 1.93, Pt at 2.25 Å"}], "other_minima": [{"uncorrected_energy_over_this_in_hse06_ev": 0.37, "unpaired_electrons": 1}, {"uncorrected_energy_over_this_in_hse06_ev": 1.07, "unpaired_electrons": 3}], "unpaired_electrons_tried_in_either_method": [1, 3], "starts": {"HSE06": 3, "r²SCAN": 18}, "largest_force_ev_per_angstrom": 0.018, "relaxed_positions_of_atoms_that_moved_over_0.15_angstrom": {"Ga1": [1.14, 9.52, 4.95], "Ga17": [7.02, 11.22, 4.65], "Ga18": [3.89, 10.21, 0.09], "Ga19": [9.36, 6.39, 6.0], "Ga24": [8.51, 2.65, 2.78], "Ga26": [9.41, 3.16, 5.31], "Ga33": [1.04, 8.55, 1.01], "O42": [0.65, 10.82, 3.51], "O48": [9.02, 5.57, 1.24], "O53": [0.1, 2.44, 5.51], "O59": [1.07, 7.61, 2.64], "O61": [3.75, 1.26, 2.09], "O68": [8.11, 2.03, 4.56], "O74": [2.53, 9.66, 1.35], "O78": [8.27, 7.8, 6.58], "O80": [1.2, 7.41, -0.33], "O84": [0.83, 5.04, 1.54], "O96": [9.44, 4.06, 3.59], "O99": [10.54, 9.41, 6.23], "O103": [1.84, 7.8, 5.27], "O104": [9.66, 6.88, 4.32], "Pt105": [10.47, 5.74, 2.94]}}, {"charge": "−1", "unpaired_electrons": 0, "carriers": "on or beside the defect", "lowest_of_the_charges_tried_at_fermi_levels": "above 2.70 eV", "formation_energy_in_r2scan_ev": 7.5, "correction_included_in_hse06_ev": -0.02, "bonds_of_the_added_Pt": "O at 2.02, O at 2.03, O at 2.07, O at 2.15 Å", "other_minima": [{"uncorrected_energy_over_this_in_hse06_ev": 0.6, "unpaired_electrons": 2}], "unpaired_electrons_tried_in_either_method": [0, 2], "starts": {"HSE06": 2, "r²SCAN": 15}, "largest_force_ev_per_angstrom": 0.023, "relaxed_positions_of_atoms_that_moved_over_0.15_angstrom": {"Ga1": [0.8, 9.01, 4.62], "Ga4": [2.7, -0.13, 2.84], "Ga17": [7.02, 11.31, 4.6], "Ga19": [9.45, 6.51, 6.03], "Ga24": [8.58, 2.75, 2.72], "Ga26": [9.47, 3.26, 5.2], "Ga30": [8.66, 9.33, 5.57], "Ga33": [1.05, 8.61, 1.05], "O45": [4.73, 3.99, 4.84], "O48": [8.96, 5.52, 1.03], "O52": [2.68, 5.29, 3.83], "O53": [0.07, 2.46, 5.51], "O56": [0.0, 7.07, 7.29], "O58": [4.06, 4.23, 1.83], "O59": [1.19, 7.84, 2.83], "O61": [3.71, 1.25, 2.11], "O65": [7.69, 10.78, 6.33], "O68": [8.11, 2.12, 4.49], "O74": [2.55, 9.69, 1.31], "O78": [8.24, 7.8, 6.58], "O80": [1.18, 7.38, -0.2], "O82": [9.2, 4.72, 6.3], "O84": [0.87, 5.15, 1.66], "O87": [2.75, 9.97, 4.38], "O96": [9.51, 4.18, 3.55], "O99": [10.5, 9.37, 6.14], "O102": [8.45, 5.43, 9.07], "O104": [10.0, 7.29, 4.49], "Pt105": [10.66, 5.95, 3.12]}}, {"charge": "−2", "unpaired_electrons": 1, "carriers": "on or beside the defect", "formation_energy_in_r2scan_ev": 10.74, "correction_included_in_hse06_ev": 0.29, "bonds_of_the_added_Pt": "O at 2.04, O at 2.13, O at 2.19, Ga at 2.46 Å", "atoms_with_most_spin": [{"atom": "Pt105", "spin": 0.74}, {"atom": "O84", "spin": 0.11, "from_the_added_atom_angstrom": 2.2, "bonds": "Ga at 1.83, Ga at 1.84, Pt at 2.19 Å"}], "other_minima": [{"uncorrected_energy_over_this_in_hse06_ev": 1.04, "unpaired_electrons": 3, "carriers": "some away from the defect"}], "unpaired_electrons_tried_in_either_method": [1, 3], "starts": {"HSE06": 2, "r²SCAN": 20}, "largest_force_ev_per_angstrom": 0.024, "relaxed_positions_of_atoms_that_moved_over_0.15_angstrom": {"Ga1": [0.7, 9.0, 4.71], "Ga2": [8.04, 7.21, 9.08], "Ga4": [2.59, -0.2, 2.83], "Ga11": [-0.11, 8.87, 7.85], "Ga18": [3.82, 10.17, 0.13], "Ga19": [9.47, 6.43, 6.13], "Ga21": [6.19, 7.89, 6.77], "Ga24": [8.45, 2.68, 2.85], "Ga26": [9.38, 3.14, 5.31], "Ga30": [8.67, 9.07, 5.5], "Ga33": [0.88, 8.55, 1.01], "Ga35": [0.97, 4.21, 10.67], "O43": [6.73, 8.67, 5.12], "O45": [4.68, 4.0, 4.82], "O49": [6.42, -0.22, 3.06], "O52": [2.6, 5.37, 3.77], "O54": [6.25, 7.5, 8.54], "O56": [0.05, 7.06, 7.35], "O58": [4.07, 4.17, 1.83], "O59": [1.2, 8.01, 3.03], "O60": [5.8, 6.39, 5.74], "O61": [3.68, 1.18, 2.17], "O70": [10.36, 9.62, 0.98], "O74": [2.45, 9.62, 1.32], "O78": [8.24, 7.55, 6.98], "O79": [4.28, 6.41, 10.59], "O80": [1.25, 7.61, -0.45], "O84": [1.11, 5.32, 1.3], "O85": [3.36, 0.07, 7.54], "O87": [2.64, 10.01, 4.44], "O89": [2.05, 4.87, 9.33], "O96": [9.3, 4.03, 3.71], "O97": [3.13, 0.59, 10.27], "O99": [10.47, 9.44, 6.25], "O100": [2.94, 7.18, 8.0], "O103": [1.93, 7.7, 5.45], "O104": [9.73, 7.57, 4.71], "Pt105": [10.46, 6.45, 2.26]}}, {"charge": "−3", "unpaired_electrons": 0, "carriers": "on or beside the defect", "formation_energy_in_r2scan_ev": 14.15, "correction_included_in_hse06_ev": 0.88, "bonds_of_the_added_Pt": "O at 2.02, O at 2.07, Ga at 2.32 Å", "other_minima": [{"uncorrected_energy_over_this_in_hse06_ev": 0.41, "unpaired_electrons": 2, "carriers": "some away from the defect"}], "unpaired_electrons_tried_in_either_method": [0, 2], "starts": {"HSE06": 2, "r²SCAN": 13}, "largest_force_ev_per_angstrom": 0.019, "relaxed_positions_of_atoms_that_moved_over_0.15_angstrom": {"Ga1": [0.68, 8.73, 4.93], "Ga2": [8.0, 7.18, 9.09], "Ga4": [2.52, -0.34, 2.84], "Ga6": [10.47, 1.9, 8.77], "Ga8": [2.49, 6.48, 9.88], "Ga10": [5.47, 4.19, 3.1], "Ga11": [-0.08, 8.78, 7.97], "Ga12": [5.41, 4.73, 6.25], "Ga13": [1.79, 6.41, 6.99], "Ga15": [5.52, 1.15, 2.4], "Ga17": [7.1, 11.09, 4.68], "Ga18": [3.58, 9.99, 0.18], "Ga19": [9.46, 6.33, 6.28], "Ga20": [8.4, 4.33, 0.0], "Ga21": [6.18, 7.82, 6.78], "Ga24": [8.39, 2.7, 2.89], "Ga25": [3.72, 2.0, 11.26], "Ga26": [9.39, 3.09, 5.35], "Ga27": [4.24, 9.53, 4.97], "Ga28": [5.41, 7.87, 10.22], "Ga30": [8.69, 9.01, 5.48], "Ga31": [0.53, 1.93, 3.77], "Ga33": [0.65, 8.44, 0.87], "Ga34": [2.61, 3.61, 7.62], "Ga35": [1.18, 4.01, 10.4], "Ga37": [7.42, 1.5, 10.78], "Ga39": [9.21, 10.13, 10.3], "Ga40": [2.81, 3.82, 4.84], "Ga41": [2.35, 4.31, 2.03], "O42": [0.53, 11.05, 3.24], "O43": [6.82, 8.57, 5.16], "O45": [4.71, 3.94, 4.74], "O46": [1.99, 2.87, 0.68], "O48": [9.0, 5.62, 1.25], "O49": [6.5, -0.22, 3.06], "O50": [1.96, 3.04, 3.4], "O52": [2.8, 5.41, 3.53], "O53": [0.15, 2.44, 5.44], "O54": [6.18, 7.44, 8.57], "O55": [3.17, 2.43, 6.15], "O56": [0.09, 7.01, 7.41], "O57": [5.62, 1.22, 0.53], "O58": [4.22, 3.97, 1.73], "O59": [1.1, 7.97, 3.25], "O60": [5.67, 6.39, 5.69], "O61": [3.7, 0.99, 2.2], "O62": [6.8, 4.07, 7.2], "O64": [8.0, 10.65, 0.98], "O69": [8.26, 2.74, 1.0], "O70": [10.29, 9.66, 0.91], "O71": [10.23, 3.32, 9.96], "O73": [1.48, 9.57, 8.32], "O74": [2.3, 9.41, 1.37], "O75": [4.52, 3.24, 10.03], "O77": [9.27, 8.6, 9.22], "O78": [8.17, 7.37, 7.11], "O79": [4.27, 6.4, 10.61], "O80": [1.17, 7.78, -0.71], "O81": [2.0, 4.75, 6.24], "O82": [9.41, 4.55, 6.55], "O84": [1.77, 5.4, 0.67], "O85": [3.51, 0.1, 7.61], "O87": [2.51, 9.95, 4.51], "O88": [4.38, 4.22, 7.7], "O89": [1.95, 4.87, 8.94], "O91": [9.89, 1.55, 2.63], "O92": [5.13, 9.19, 0.85], "O93": [4.36, 8.05, 3.78], "O94": [5.94, 1.53, 7.67], "O96": [9.2, 4.05, 3.79], "O97": [3.11, 0.53, 10.32], "O99": [10.44, 9.33, 6.32], "O100": [2.99, 7.13, 8.13], "O103": [2.04, 7.57, 5.57], "O104": [9.67, 7.44, 4.86], "Pt105": [10.43, 6.56, 2.33]}}]}